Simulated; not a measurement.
{"material": "amorphous SiO₂/largely crystalline HfO₂ with an oxide layer of 75% Ac and 25% Pm", "family": "dipole layers between amorphous silica and largely crystalline hafnia", "design": {"dopant": "Ac", "codopant": "Pm", "share": 25}, "added_cations_1e14_per_cm2": {"Ac": 5.44, "Pm": 1.81}, "method": "Learned potentials made this structure. NEP89 quenched the two films, and PET-MAD relaxed them, and then, with every mass set to 25 u, melted the middle of the stack at 5000 K, held it at 3200 K for 4.5 ps, cooled it to 1400 K in 9 ps and then to 100 K, and relaxed it. r²SCAN in our DFT code at 500 eV (PAW, Γ point, dipole correction) then relaxed it for up to 12 steps, towards 0.12 eV/Å. Atoms tagged 0 stayed where the potentials put them, and those tagged 2 moved as one body. The undoped stacks' and crystalline oxides' values were calculated beforehand in our DFT code, with the same PAW files. A threshold shift is the vacuum step of a blank, which is the same stack with a layer of HfO₂, less this stack's. The learned potential is poor for open 4f shells, so it melted La in place of Pm, and only the DFT relaxation tells the two apart. There Pm is trivalent, with its 4f electrons held in the core, so their levels are left out of the gap.", "check_against_measurements": "This method missed its check: for six elements, differences between mean shifts were 0.32 V off, where 0.25 was allowed and predicting no change gives 0.44. That supports a large change's direction, and not its size. The other quantities are unchecked. No measured shift was compared for Ac. No measured shift was compared for Pm.", "limits": "There is no silicon channel, gate metal or fixed charge, and the layer was put at the interface by hand. The potentials have no explicit long-range electrostatics. PET-MAD's energies favour large dipoles more than r²SCAN's do, so it probably exaggerates differences between layers. The slab's free faces can set its gap. The melt's height is fixed by an assumed volume for each oxide, which the added thickness mostly repeats.", "note": "This is one small glass. Its step scatters from glass to glass by 0.6 to 1.2 V, depending on the layer, so only the mean of many is a prediction. A state's shares are as our DFT code divides it among the atoms, and another division would give other shares.", "caution": "Some of these results are doubtful; see the notes after them.", "zero_of_the_shifts": "The blank only adds HfO₂ to HfO₂, which should shift nothing, yet its vacuum step lies 0.26 ± 0.05 V from that of the stack with no layer, for an unknown cause. So the zero of these shifts is unsure by about that much, and those from the blank were mostly more negative than the measured ones.", "threshold_shift_of_all_cells_V": {"mean": -0.536, "standard_error": 0.059, "cells": 127, "mean_from_the_stack_with_no_layer": -0.267}, "r2SCAN": {"vacuum_step_hafnia_less_silica_eV": -0.386, "slab_gap_eV": 3.803, "highest_filled_state_shares": {"O": 0.95, "Si": 0.0, "Hf": 0.05, "Ac": 0.0, "Pm": 0.0}, "lowest_empty_state_shares": {"O": 0.58, "Si": 0.05, "Hf": 0.01, "Ac": 0.19, "Pm": 0.18}, "threshold_shift_V": -1.999, "largest_force_left_eV_per_angstrom": 0.099, "dopants": {"Ac": {"effective_coordination_number": 5.24, "oxygen_bond_angstrom": 2.5, "share_of_its_oxygens_on_Si": 0.48, "share_of_its_oxygens_on_Hf": 0.59}, "Pm": {"effective_coordination_number": 5.16, "oxygen_bond_angstrom": 2.353, "share_of_its_oxygens_on_Si": 0.67, "share_of_its_oxygens_on_Hf": 0.42}}, "Si_O_Si_bridges": 40, "oxygens_on_one_Si": 16, "O_O_bonds": 0}, "structure_from_the_learned_potentials": {"cell_angstrom": [10.5, 10.5, 30.0], "elements": "O Si Si Si O O O Si O O O Si Si O Si O Si Si Si O Si O O Si O O O Si Si O O O O O Si O O Si O O Si O O O O Si O O Si O O O O Si O Si O O O Si Si O O Si O O O O O O O O Hf O O Hf O O O O Hf O O Hf Hf O Hf O O O Hf O Hf O O O O O Hf O Hf O O O Hf O O Hf O O Hf Hf O O Hf O O O O Hf Hf O O O O Hf O Hf O O Hf O O O Hf O O O Hf O Hf O O Hf O Ac O Pm O Ac O O Ac O Pm O O Ac O O O O Ac Ac", "tags": "11100011111001000110111001011001110001011000001100101011000001110010000121212211121221122211111221212111221211112122221122111122221211222222112111111111111111111111", "positions_angstrom": [[1.763, 3.139, 14.466], [4.054, 4.531, 11.526], [6.409, 7.374, 9.397], [1.159, 3.825, 6.148], [6.919, 7.622, 6.164], [6.469, 1.469, 6.385], [10.16, 4.209, 10.139], [9.674, 3.987, 11.682], [9.821, 10.354, 13.114], [7.883, 0.49, 11.385], [2.268, 9.074, 13.26], [8.874, 3.632, 6.474], [10.361, 4.846, 8.649], [7.08, 8.6, 13.958], [3.841, 4.795, 5.952], [1.033, 4.197, 7.735], [7.846, 0.888, 7.063], [7.156, 1.15, 10.073], [4.667, 9.887, 10.074], [4.77, 3.497, 5.553], [6.854, 3.407, 11.891], [10.188, 0.815, 10.476], [1.271, 8.144, 16.588], [8.081, 8.376, 7.048], [1.217, 0.791, 8.385], [6.674, 2.374, 13.063], [1.856, 8.238, 7.566], [1.808, 6.659, 16.161], [0.631, 10.389, 9.6], [8.982, 2.022, 6.767], [10.392, 9.069, 9.017], [3.438, 5.973, 11.823], [5.4, 8.476, 10.102], [5.628, 4.508, 11.98], [2.26, 1.358, 7.282], [3.602, 4.779, 7.551], [3.718, 9.927, 8.775], [9.435, 0.821, 11.938], [2.317, 4.683, 5.36], [7.112, 2.748, 10.416], [2.743, 2.376, 13.453], [7.567, 8.204, 8.607], [1.594, 2.268, 6.133], [10.159, 4.002, 5.522], [4.715, 6.122, 5.63], [6.066, 3.047, 6.436], [0.06, 4.936, 12.627], [5.625, 0.67, 10.053], [0.318, 7.854, 8.041], [0.245, 6.421, 8.815], [1.64, 9.714, 10.734], [8.157, 9.908, 6.506], [2.049, 1.123, 12.65], [4.162, 3.597, 8.493], [8.128, 4.457, 12.067], [7.307, 5.383, 15.979], [7.372, 3.883, 5.912], [3.384, 2.216, 8.094], [7.768, 0.681, 8.648], [3.17, 9.232, 7.399], [5.41, 7.195, 6.64], [3.997, 4.038, 10.003], [6.984, 6.604, 10.659], [2.437, 10.157, 12.088], [5.585, 6.609, 8.155], [2.811, 0.039, 6.506], [3.99, 10.098, 11.567], [9.612, 7.793, 6.92], [8.996, 4.578, 7.796], [4.389, 8.449, 6.708], [5.712, 3.369, 8.008], [7.26, 6.09, 17.452], [4.27, 10.483, 24.212], [4.981, 4.713, 17.964], [5.742, 10.484, 22.827], [3.0, 0.03, 20.484], [2.977, 8.74, 24.584], [8.262, 6.982, 22.632], [10.294, 10.172, 17.322], [4.791, 7.199, 19.24], [0.473, 1.523, 18.244], [8.265, 3.483, 22.634], [6.273, 8.505, 17.167], [4.27, 3.483, 24.214], [6.854, 5.236, 23.118], [9.552, 9.166, 19.922], [0.616, 5.467, 18.965], [5.737, 6.984, 22.825], [0.171, 1.733, 24.635], [0.17, 8.734, 24.637], [7.637, 2.064, 17.153], [9.549, 4.945, 20.057], [8.527, 3.284, 20.54], [7.113, 1.788, 21.03], [1.68, 5.341, 20.877], [3.016, 10.484, 22.626], [5.418, 8.732, 24.64], [2.289, 8.713, 20.961], [9.522, 3.483, 24.215], [1.881, 1.689, 21.032], [1.603, 5.238, 23.113], [7.004, 8.94, 20.954], [4.501, 10.161, 19.303], [1.066, 5.348, 16.892], [1.607, 1.735, 23.111], [0.486, 6.986, 22.822], [1.89, 7.068, 18.998], [6.857, 1.733, 23.12], [4.241, 10.038, 16.077], [9.6, 1.682, 19.884], [5.19, 6.714, 17.35], [5.593, 3.864, 19.641], [5.742, 3.484, 22.828], [6.932, 4.878, 20.883], [1.606, 8.736, 23.11], [0.491, 10.485, 22.821], [0.168, 5.235, 24.637], [5.415, 5.235, 24.64], [3.398, 6.528, 16.417], [2.657, 3.483, 20.545], [9.52, 6.984, 24.214], [8.268, 10.477, 22.634], [1.997, 1.626, 16.904], [9.674, 2.421, 16.989], [7.408, 0.47, 15.81], [8.098, 0.022, 20.407], [3.014, 3.486, 22.63], [9.524, 10.481, 24.214], [8.228, 5.236, 24.588], [8.231, 1.736, 24.589], [0.516, 8.735, 18.629], [2.974, 5.24, 24.584], [7.382, 0.369, 18.506], [4.178, 2.458, 19.775], [6.855, 8.734, 23.118], [3.01, 6.993, 22.628], [0.489, 3.486, 22.822], [2.978, 1.736, 24.583], [4.267, 6.985, 24.213], [5.418, 1.733, 24.64], [3.251, 6.857, 20.482], [1.648, 10.433, 19.019], [8.228, 8.733, 24.59], [5.48, 10.35, 17.644], [4.149, 4.972, 20.588], [5.978, 0.313, 13.9], [7.632, 3.792, 15.954], [2.09, 10.216, 15.595], [5.875, 5.817, 15.329], [10.228, 4.159, 15.097], [5.533, 1.89, 17.145], [9.658, 2.458, 12.266], [1.41, 6.94, 12.372], [1.391, 3.489, 18.902], [6.849, 6.62, 12.975], [9.867, 7.029, 18.357], [3.296, 3.386, 12.35], [7.93, 6.976, 19.932], [8.465, 6.093, 15.025], [3.892, 1.741, 14.4], [1.351, 6.396, 14.617], [7.422, 3.278, 18.822], [3.657, 3.242, 16.49], [8.405, 8.749, 15.976]]}, "structure_after_r2SCAN": {"cell_angstrom": [10.5, 10.5, 30.0], "elements": "O Si Si Si O O O Si O O O Si Si O Si O Si Si Si O Si O O Si O O O Si Si O O O O O Si O O Si O O Si O O O O Si O O Si O O O O Si O Si O O O Si Si O O Si O O O O O O O O Hf O O Hf O O O O Hf O O Hf Hf O Hf O O O Hf O Hf O O O O O Hf O Hf O O O Hf O O Hf O O Hf Hf O O Hf O O O O Hf Hf O O O O Hf O Hf O O Hf O O O Hf O O O Hf O Hf O O Hf O Ac O Pm O Ac O O Ac O Pm O O Ac O O O O Ac Ac", "tags": "11100011111001000110111001011001110001011000001100101011000001110010000121212211121221122211111221212111221211112122221122111122221211222222112111111111111111111111", "positions_angstrom": [[1.612, 2.857, 14.211], [4.091, 4.638, 11.459], [6.434, 7.345, 9.381], [1.159, 3.825, 6.148], [6.919, 7.622, 6.164], [6.469, 1.469, 6.385], [10.171, 4.127, 10.07], [9.704, 4.016, 11.626], [9.805, 10.42, 13.124], [7.893, 0.556, 11.377], [2.16, 9.359, 13.206], [8.874, 3.632, 6.474], [10.361, 4.846, 8.649], [7.21, 8.674, 13.517], [3.841, 4.795, 5.952], [1.033, 4.197, 7.735], [7.846, 0.888, 7.063], [7.159, 1.19, 10.062], [4.71, 9.86, 10.043], [4.77, 3.497, 5.553], [6.851, 3.496, 11.809], [10.19, 0.782, 10.476], [1.5, 8.238, 16.134], [8.081, 8.376, 7.048], [1.217, 0.791, 8.385], [6.575, 2.486, 12.972], [1.856, 8.238, 7.566], [2.159, 6.796, 15.745], [0.635, 10.385, 9.587], [8.982, 2.022, 6.767], [10.392, 9.069, 9.017], [3.492, 6.108, 11.502], [5.439, 8.452, 10.071], [5.676, 4.648, 11.832], [2.26, 1.358, 7.282], [3.602, 4.779, 7.551], [3.718, 9.927, 8.775], [9.441, 0.88, 11.928], [2.317, 4.683, 5.36], [7.111, 2.79, 10.346], [2.681, 2.354, 13.156], [7.567, 8.204, 8.607], [1.594, 2.268, 6.133], [10.159, 4.002, 5.522], [4.715, 6.122, 5.63], [6.066, 3.047, 6.436], [0.133, 5.031, 12.433], [5.64, 0.664, 10.039], [0.318, 7.854, 8.041], [0.245, 6.421, 8.815], [1.671, 9.65, 10.637], [8.157, 9.908, 6.506], [2.112, 1.353, 11.986], [4.162, 3.597, 8.493], [8.167, 4.49, 11.995], [7.561, 5.498, 15.62], [7.372, 3.883, 5.912], [3.384, 2.216, 8.094], [7.768, 0.681, 8.648], [3.17, 9.232, 7.399], [5.41, 7.195, 6.64], [3.96, 3.91, 10.024], [7.084, 6.541, 10.555], [2.459, 10.274, 11.934], [5.585, 6.609, 8.155], [2.811, 0.039, 6.506], [4.021, 10.019, 11.519], [9.612, 7.793, 6.92], [8.996, 4.578, 7.796], [4.389, 8.449, 6.708], [5.712, 3.369, 8.008], [7.462, 6.091, 17.124], [4.654, 10.569, 23.77], [5.12, 4.914, 17.478], [6.126, 10.57, 22.385], [3.335, 0.091, 20.035], [3.361, 8.826, 24.142], [8.646, 7.068, 22.19], [10.69, 10.318, 16.837], [5.128, 7.321, 18.819], [0.785, 1.625, 17.891], [8.65, 3.569, 22.192], [6.708, 8.6, 16.798], [4.654, 3.57, 23.772], [7.238, 5.322, 22.676], [9.837, 9.254, 19.416], [0.974, 5.57, 18.584], [6.121, 7.07, 22.382], [0.555, 1.819, 24.193], [0.554, 8.821, 24.195], [7.926, 2.166, 16.707], [9.882, 5.013, 19.617], [8.805, 3.4, 20.087], [7.459, 1.864, 20.615], [2.037, 5.444, 20.446], [3.401, 10.57, 22.184], [5.802, 8.818, 24.198], [2.678, 8.796, 20.577], [9.906, 3.569, 23.773], [2.286, 1.778, 20.582], [1.988, 5.324, 22.671], [7.342, 9.061, 20.531], [4.843, 10.282, 18.861], [1.593, 5.454, 16.552], [1.991, 1.821, 22.669], [0.87, 7.073, 22.38], [2.211, 7.221, 18.598], [7.241, 1.82, 22.678], [4.598, 10.03, 15.732], [9.939, 1.786, 19.529], [5.49, 6.931, 16.905], [5.888, 4.108, 19.102], [6.126, 3.57, 22.385], [7.268, 4.979, 20.438], [1.99, 8.822, 22.668], [0.875, 10.571, 22.379], [0.552, 5.321, 24.195], [5.799, 5.321, 24.198], [3.75, 6.898, 15.89], [3.025, 3.582, 20.09], [9.904, 7.07, 23.772], [8.652, 10.564, 22.192], [2.382, 1.708, 16.674], [9.967, 2.51, 16.665], [7.651, 0.553, 15.42], [8.439, 0.134, 19.976], [3.399, 3.572, 22.188], [9.909, 10.567, 23.771], [8.612, 5.322, 24.146], [8.615, 1.822, 24.147], [0.793, 8.803, 18.135], [3.359, 5.326, 24.142], [7.724, 0.54, 18.096], [4.528, 2.67, 19.184], [7.239, 8.82, 22.675], [3.394, 7.079, 22.186], [0.873, 3.572, 22.38], [3.362, 1.823, 24.141], [4.651, 7.072, 23.77], [5.802, 1.82, 24.198], [3.591, 6.974, 20.05], [1.934, 10.449, 18.641], [8.612, 8.819, 24.148], [5.889, 10.424, 17.231], [4.487, 5.101, 20.197], [5.964, 0.283, 13.646], [7.967, 3.929, 15.558], [2.432, 10.33, 15.424], [6.113, 5.851, 14.951], [10.469, 4.352, 14.911], [5.832, 1.978, 16.633], [9.693, 2.498, 12.221], [1.481, 7.077, 12.07], [1.701, 3.591, 18.512], [6.98, 6.633, 12.831], [10.205, 7.06, 17.905], [3.374, 3.664, 12.518], [8.244, 7.102, 19.435], [8.652, 6.289, 14.656], [3.742, 1.474, 13.999], [1.629, 6.432, 14.252], [7.684, 3.366, 18.379], [3.937, 3.336, 16.081], [8.906, 9.054, 15.24]]}, "notes_on_the_results": {"known_limit": "Where our DFT code holds a lanthanide's 4f shell in the core, it uses pslibrary's PAW files with an added f projector. That projector was set by agreement with VASP, so a repeat in VASP isn't wholly independent. "}, "run_times": ["melt and quench of 2 cells with the learned potential PET-MAD, 64 runs (164 atoms): 2,032 to 6,404 s each on 4 vCPUs (AMD EPYC, Intel Xeon).", "r²SCAN relaxation in our DFT code, 127 runs (164 atoms): 385 to 2,608 s each on 16 vCPUs (AMD EPYC, Intel Xeon).", "HSE06 single point in our DFT code, 4 runs (164 atoms): 927 to 1,540 s each on 16 vCPUs (AMD EPYC)."]}